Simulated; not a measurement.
{"formula": "MgRhCu", "space_group": "Imma", "property": "relaxed structure and formation energy", "method": {"name": "r²SCAN", "program": "dft", "known_error": "On alloys and other crystals with few anions or none in our tests, it missed measured formation enthalpies by 0.05 eV per atom and volumes by 1.5% on average. Its competing phases and elements may have used any of our builds. Put on one zero, their energies agreed within 0.13 meV per atom in nine of ten, but about one magnetic run in fifty ended in another state."}, "notes": ["A learned potential took the relaxation's first steps, and DFT finished it. No distortion of lower symmetry was looked for, except any that an order of spins or orbitals brings, so the crystal may be unstable against one.", "The hull is built from a list of measured and predicted phases of these elements, in the same method. Most of those were relaxed by a learned potential and then loosely by DFT, which in a few left the potential's cell as it was.", "In our tests the cohesive energies of 22 transition metals missed by 0.4 eV per atom on average, and a compound carries its elements' errors in proportion.", "The states at the Fermi level are averaged over about 0.1 eV.", "The formation energy is relative to hcp Mg, fcc Rh and fcc Cu.", "Our list of phases has no other structure of this formula, so none was compared."], "structure": {"cell": {"a": 4.815, "b": 5.297, "c": 6.985}, "sites": [["Mg", "4e", 0, 0.25, 0.6273], ["Rh", "4a", 0, 0, 0], ["Cu", "4c", 0.25, 0.25, 0.25]], "relaxed_in": "r²SCAN", "before_relaxation": {"source": "a guess, made by putting other elements into a known structure and scaling its cell", "space_group": "Imma", "cell": {"a": 4.957, "b": 5.234, "c": 7.159}, "sites": [["Mg", "4e", 0, 0.25, 0.6273], ["Rh", "4a", 0, 0, 0], ["Cu", "4c", 0.25, 0.25, 0.25]]}}, "values": {"formation_energy_eV_per_atom": -0.226, "energy_above_hull_meV_per_atom": 86, "cohesive_energy_eV_per_atom": 3.91, "band_gap_eV": 0.0, "states_at_fermi_level_per_eV_per_atom": 0.69, "unenhanced_sommerfeld_coefficient_mJ_per_K2_per_mol_of_atoms": 1.63, "density_g_per_cm3": 7.11, "volume_Å3_per_atom": 14.85, "magnetic_order": "none", "dimensions_of_bonding": 3, "is_polar": false, "nearest_neighbours_Å": {"Cu–Cu": 2.41, "Rh–Cu": 2.5, "Mg–Rh": 2.89}, "neighbours": {"Mg": "6 Rh (4 at 2.89 and 2 at 2.92 Å), 6 Cu (2 at 2.90 and 4 at 3.03 Å) and 4 Mg (2 at 2.96 and 2 at 3.19 Å)", "Rh": "4 Cu at 2.50 Å, 2 Rh at 2.65 Å and 6 Mg (4 at 2.89 and 2 at 2.92 Å) [icosahedron]", "Cu": "2 Cu at 2.41 Å, 4 Rh at 2.50 Å and 6 Mg (2 at 2.90 and 4 at 3.03 Å) [icosahedron]"}, "lowest_mixture_of_other_formulas": [{"formula": "MgRh", "space_group": "Pm-3m", "share_of_atoms": 0.667, "formation_energy_eV_per_atom": -0.467, "structure_is_from": "the Materials Project"}, {"formula": "Cu", "share_of_atoms": 0.333}], "energy_above_that_mixture_meV_per_atom": 86}, "notes_on_the_results": {"notes": ["No lower state came from starting with parallel or opposed spins. The first, coarse run had moments, which died in the relaxation."]}, "run_times": {"relaxation_and_ground_state": ["The learned potential PET-MAD, first guess at the structure, which DFT may not use (6 atoms): 12 s on 4 vCPUs (AMD EPYC).", "r²SCAN single point, 9 runs: from 8 s (6 atoms, 384 k-points, light settings) to 35 s (12 atoms, 192 k-points, spin-polarised, light settings) on 4 vCPUs (AMD EPYC), summing to 2.5 min.", "r²SCAN single point, 2 runs (12 atoms, 192 k-points, spin-polarised, light settings): 8 to 15 s each on 16 vCPUs (AMD EPYC).", "r²SCAN relaxation, 3 runs (6 atoms): from 12 s (10×10×10 k-mesh, 4 steps) to 18 s (8×8×8 k-mesh, spin-polarised, 5 steps) on 16 vCPUs (AMD EPYC), summing to 43 s.", "r²SCAN single point with band energies (6 atoms, 8×8×8 k-mesh, bands at 390 k-points): 9 s on 16 vCPUs (AMD EPYC).", "Together these used 31 vCPU-minutes."]}}